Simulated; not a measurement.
{"formula": "Li2Ta4O11", "space_group": "R-3c", "property": "pair of antisites", "of": {"defect": "Li and Ta on each other's sites", "charge": 0}, "method": {"name": "r²SCAN supercell, relaxed in a fixed cell", "program": "dft", "known_error": "It wasn't checked against measurement; in our tests larger cells changed it by up to 0.52 eV, and may change it by more where the two atoms aren't neighbours or leave their sites."}, "notes": ["Only the neutral defect was calculated, though in a crystal with a gap a charged one may cost less.", "An element's sites are numbered in the order in which the structure lists them.", "The values leave out spin–orbit coupling.", "The remaining notes are on the crystal's structure and ground state.", "In a wide-gap oxide of Ti, V, Nb, Ta, Mo or W, the gap in r²SCAN is typically 0 to 15% below the measured edge of absorption, by our tests.", "With spin–orbit coupling a gap in r²SCAN is usually too narrow, so it needn't be nearer the real one than the gap without."], "values": {"energy_to_exchange_two_nearby_atoms_eV": null}, "structure": {"cell": {"a": 6.219, "c": 36.579}, "sites": [["Li", "12c", 0, 0, 0.1476], ["Ta", "6b", 0, 0, 0], ["Ta", "18e", 0.3586, 0, 0.25], ["O", "12c", 0, 0, 0.0933], ["O", "18e", 0.756, 0, 0.25], ["O", "36f", 0.0575, 0.2872, 0.531]], "relaxed_in": "r²SCAN", "starting_structure": "a calculated one from the Materials Project"}, "ground_state": {"method": "r²SCAN", "program": "dft", "energy_above_hull_meV_per_atom": 31, "magnetic_order": "none"}, "notes_on_the_results": {"notes": ["Its energy isn't settled. Of the 36 atoms over 5.2 Å away, it moves 1 by more than the 0.5 Å that is allowed. The largest such move is Li's 0.99 Å, so the supercell may be too small for it, or the crystal unstable. In a supercell of 102 atoms that repeats every 10.8 Å, the calculation gave 3.21 eV for the exchange of Li–Ta1 (3.66 Å). A lone swap's energy in this crystal may be very different, so nothing here counts as a value. A learned potential (PET-OMat) gave DFT its first guess."]}, "run_times": {"this_property": ["The learned potential PET-OMat, relaxations of a supercell with an antisite pair (102 atoms, 2 defect positions): 3.6 min on 16 vCPUs (AMD EPYC).", "r²SCAN relaxation in a fixed cell, 4 runs (102 atoms, 5 k-points): from 26 s (7 steps) to 2.2 min (16 steps) on 16 vCPUs, summing to 4.9 min.", "r²SCAN single point, 8 runs (102 atoms): from 32 s (18 k-points) to 84 s (5 k-points, spin-polarised) on 16 vCPUs, summing to 7.8 min.", "r²SCAN single point, 2 runs (34 atoms): 7 s (15 k-points) and 16 s (54 k-points) on 4 vCPUs (Intel Xeon 6975P-C).", "Together these used 4.4 vCPU-hours.", "Its runs, timed or not, include those on the perfect crystal."]}}